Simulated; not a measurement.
{"formula": "PbNiCr2O8", "space_group": "P-3m1", "property": "orbital make-up of the electronic states", "method": {"name": "r²SCAN+U (U = 2.4 eV on Ni and 1 eV on Cr), with Löwdin's projections of the states", "program": "our DFT code", "known_error": "In our tests on eleven compounds of Cr to Ni, VASP's U, which acts on other orbitals than our DFT code's, gave the d states 1 to 9 points more of the valence edge, in one made the lowest empty state another band's, and moved the d states' centre up by up to 0.4 eV and the anion's p down by up to 0.6 in the five where those were compared, while another choice of orbitals often changes a share by 10 to 60% of itself."}, "notes": ["Our DFT code projects the states on free atoms' orbitals, made orthogonal by Löwdin's method, and our own script averages over energy, so counts and shares are approximate.", "A shell's centre is the mean energy of the middle 80% of its filled states, over all its element's atoms, and its marks are the means around their 10% and 90% points. Its count includes its share of the bonds, so a formally empty shell has one too.", "What a shell has below the lowest energy that is counted, as in the 2s bands of N, O and F, is left out, so its count can be short.", "Energies are from the valence-band top, and states are counted down to −12 eV, or −17 for Pb 6s. A shell may have gaps between its marks, so its centre is a mean and needn't be a level. Weight in a distant band can pull a mark far out, and the centre too.", "The U lowers the filled states of the shell that it acts on and raises the empty ones, so these figures depend on its size.", "The shares of the highest filled and the lowest empty state are means over any states that are degenerate with them. Those within 0.3 eV can differ, since a flatter band nearby can outweigh that state.", "The rest of the states lies in shells that aren't named, such as most elements' outer s, or in no orbital, as between the atoms. Most metals' empty p shells aren't projected on, so their neighbours' counts and shares take in part of that weight.", "These states are calculated without spin–orbit coupling, which would split Pb 6p.", "The remaining notes are on the crystal's structure and ground state.", "In our tests on oxides of divalent Mn or Ni, the gap in r²SCAN with a U was mostly too narrow, by up to 1.8 eV.", "With spin–orbit coupling a gap in r²SCAN+U is usually too narrow, so it needn't be nearer the real one than the gap without.", "r²SCAN+U can choose the wrong magnetic order, or give one to a crystal that really has none."], "caution": "The crystal's structure or ground state is in some doubt; see the notes after the results.", "structure": {"cell": {"a": 5.431, "c": 6.723}, "sites": [["Pb", "1a", 0, 0, 0], ["Ni", "1b", 0, 0, 0.5], ["Cr", "2d", "1/3", "2/3", 0.2358], ["O", "2d", "1/3", "2/3", 0.9955], ["O", "6i", 0.1664, 0.8336, 0.311]], "relaxed_in": "r²SCAN+U (U = 2.4 eV on Ni and 1 eV on Cr)", "starting_structure": "a calculated one from the Alexandria database"}, "values": {"filled_shells": {"Pb 6s": {"electrons_per_atom": 1.9, "centre_eV": -5.18, "lower_mark_eV": -6.9, "upper_mark_eV": -1.0}, "Pb 6p": {"electrons_per_atom": 0.7, "centre_eV": -3.31, "lower_mark_eV": -4.8, "upper_mark_eV": -1.0}, "Ni 3d": {"electrons_per_atom": 8.1, "centre_eV": -2.26, "lower_mark_eV": -5.1, "upper_mark_eV": -0.4}, "Cr 3d": {"electrons_per_atom": 3.9, "centre_eV": -3.69, "lower_mark_eV": -5.0, "upper_mark_eV": -2.1}, "O 2p": {"electrons_per_atom": 4.7, "centre_eV": -2.29, "lower_mark_eV": -4.7, "upper_mark_eV": -0.4}}, "shares_within_0.3_eV_of_the_valence_band_top_percent": {"O 2p": 77, "Ni 3d": 16, "Pb 6s": 3, "Cr 3d": 2, "the rest": 2}, "shares_within_0.3_eV_of_the_conduction_band_bottom_percent": {"Cr 3d": 53, "O 2p": 30, "Pb 6p": 12, "Ni 3d": 2, "the rest": 4}, "shares_of_the_highest_filled_state_percent": {"O 2p": 100}, "shares_of_the_lowest_empty_state_percent": {"Cr 3d": 53, "O 2p": 24, "Pb 6p": 16, "Ni 3d": 4, "the rest": 3}, "other_spins_edge_below_the_valence_band_top_eV": 0.06, "other_spins_edge_above_the_conduction_band_bottom_eV": 0.01, "top_and_bottom_have_opposite_spins": false}, "ground_state": {"method": "r²SCAN+U", "program": "our DFT code", "energy_above_hull_meV_per_atom": 35, "magnetic_order": "ferromagnetic", "kind_of_order_is_decided_in_this_method": false}, "notes_on_the_results": {"notes": ["The remaining notes are on the crystal's structure and ground state.", "The magnetic order is undecided, since the lowest states are too close to rank with confidence."]}, "run_times": {"this_property": ["Our DFT code, r²SCAN+U single point with density of states (12 atoms, 144 k-points, 1,296-point k-mesh for the density of states, spin-polarised): 44 s on 16 vCPUs (Intel Xeon)."]}}